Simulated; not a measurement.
{"formula": "Ba2In3Sn", "space_group": "Cm", "property": "electric field gradients and quadrupole couplings", "method": {"name": "r²SCAN", "program": "dft", "known_error": "In our tests on 74 crystals, 83 quadrupole couplings of various elements lay typically 10% from the measured ones, and within 25% four times in five, though small ones can be far off."}, "notes": ["The gradients are for atoms at rest. Vzz is the tensor's principal value of largest size. A coupling is the size of eQVzz/h, for the isotope's tabulated quadrupole moment Q (Stone, IAEA, INDC(NDS)-0833, 2021). A site's number counts its element's sites in the structure's order.", "Spin–orbit coupling is left out, which can move the gradients at and beside In and Sn. In our tests it moved some heavy elements' by next to nothing, and Bi's in Bi₂Se₃ by over half."], "caution": "Some of these results are doubtful; see the notes after them.", "values": {"sites": {"Ba1": {"Vzz_1e21_V_per_m2": 3.91, "asymmetry": 0.86, "isotope": "137Ba", "quadrupole_coupling_size_MHz": 22.3, "highest_NQR_line_MHz": 12.4}, "Ba2": {"Vzz_1e21_V_per_m2": -3.82, "asymmetry": 0.77, "isotope": "137Ba", "quadrupole_coupling_size_MHz": 21.8, "highest_NQR_line_MHz": 11.9}, "In1": {"Vzz_1e21_V_per_m2": 6.84, "asymmetry": 0.03, "Vzz_axis": "at 60° to its shortest bond (to In)", "isotope": "115In", "quadrupole_coupling_size_MHz": 128, "highest_NQR_line_MHz": 21.3}, "In2": {"Vzz_1e21_V_per_m2": -4.91, "asymmetry": 0.8, "Vzz_axis": "towards a neighbouring In", "isotope": "115In", "quadrupole_coupling_size_MHz": 91.6, "highest_NQR_line_MHz": 14.4}, "In3": {"Vzz_1e21_V_per_m2": -8.58, "asymmetry": 0.68, "Vzz_axis": "along b", "isotope": "115In", "quadrupole_coupling_size_MHz": 160, "highest_NQR_line_MHz": 25.7}, "Sn": {"Vzz_1e21_V_per_m2": -5.36, "asymmetry": 0.7}}}, "structure": {"cell": {"a": 12.363, "b": 4.962, "c": 8.301, "beta": 128.23}, "sites": [["Ba", "2a", 0, 0, 0], ["Ba", "2a", 0.113, 0, 0.6381], ["In", "2a", 0.3733, 0, 0.575], ["In", "2a", 0.41, 0, 0.2499], ["In", "2a", 0.7105, 0, 0.3999], ["Sn", "2a", 0.7371, 0, 0.0593]], "relaxed_in": "r²SCAN", "starting_structure": "a calculated one from the Alexandria database"}, "ground_state": {"method": "r²SCAN", "program": "dft", "energy_above_hull_meV_per_atom": 43, "magnetic_order": "none"}, "notes_on_the_results": {"notes": ["By Löwdin's projections, In1's p orbital along the axis of Vzz holds 0.67 electrons, and the two across it 0.73 each on average; In2's p orbital along the axis of Vzz holds 0.73 electrons, and the two across it 0.66 each on average; In3's p orbital along the axis of Vzz holds 0.75 electrons, and the two across it 0.66 each on average. These counts move charge from anions to cations, so they compare only between sites with like neighbours, and to about 0.03 electron. In our tests an imbalance of under 0.2 electron followed the gradient poorly.", "At Ba1, Ba2 and Sn, a coarser mesh of k-points may change the gradient by up to a quarter, or by 0.04 × 10²¹ V/m² where it is small.", "Where the asymmetry is near 1, Vzz's sign and axis say little."]}, "run_times": {"this_property": ["r²SCAN single point with electric field gradients, 2 runs (6 atoms): 25 s (1,080 k-points) and 45 s (2,160 k-points) on 16 vCPUs.", "r²SCAN single point (6 atoms, 450 k-points): 50 s on 4 vCPUs (AMD EPYC).", "Together these used 22 vCPU-minutes."]}}